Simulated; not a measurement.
{"formula": "V5MnRu4", "space_group": "P4/mmm", "property": "relaxed structure and formation energy", "method": {"name": "r²SCAN", "program": "dft", "known_error": "On magnetic metals in our tests, it missed measured formation enthalpies by 0.08 eV per atom and volumes by 2% on average. Its competing phases and elements may have used any of our builds. Put on one zero, their energies agreed within 0.13 meV per atom in nine of ten, but about one magnetic run in fifty ended in another state."}, "notes": ["A learned potential took the relaxation's first steps, and DFT finished it. No distortion of lower symmetry was looked for, except any that an order of spins or orbitals brings, so the crystal may be unstable against one.", "The hull is built from a list of measured and predicted phases of these elements, in the same method. Most of those were relaxed by a learned potential and then loosely by DFT, which in a few left the potential's cell as it was.", "In our tests the cohesive energies of 22 transition metals missed by 0.4 eV per atom on average, and a compound carries its elements' errors in proportion.", "The states at the Fermi level are averaged over about 0.1 eV.", "A label such as V1 counts that element's sites, in the structure's order.", "The formation energy is relative to bcc V, antiferromagnetic δ-Mn (lower in r²SCAN than its usual form) and hcp Ru.", "Our list of phases has no other structure of this formula, so none was compared.", "r²SCAN can give a metal moments that are too large, or that the real one lacks, and can choose the wrong order."], "values": {"formation_energy_eV_per_atom": -0.293, "energy_above_hull_meV_per_atom": 55, "cohesive_energy_eV_per_atom": 5.47, "band_gap_eV": 0.0, "states_at_fermi_level_per_eV_per_atom": 0.91, "unenhanced_sommerfeld_coefficient_mJ_per_K2_per_mol_of_atoms": 2.14, "density_g_per_cm3": 8.87, "volume_Å3_per_atom": 13.36, "magnetic_order": "ferrimagnetic", "kind_of_order_is_decided_in_this_method": true, "net_moment_μB_per_formula_unit": 2.65, "dimensions_of_bonding": 3, "is_polar": false, "nearest_neighbours_Å": {"V–Mn": 2.56, "V–Ru": 2.58}, "neighbours": {"V1": "8 Ru at 2.59 Å and 6 V (4 at 2.99 and 2 at 3.01 Å)", "V2": "8 Ru (4 at 2.58 and 4 at 2.61 Å) and 6 V (4 at 2.99, 1 at 3.01 and 1 at 3.02 Å)", "V3": "4 Mn at 2.56 Å, 4 Ru at 2.62 Å and 6 V (1 at 2.88, 4 at 2.99 and 1 at 3.02 Å)", "Mn": "8 V at 2.56 Å, 2 Ru at 2.98 Å and 4 Mn at 2.99 Å", "Ru1": "8 V (4 at 2.59 and 4 at 2.61 Å) and 6 Ru (1 at 2.98, 4 at 2.99 and 1 at 3.00 Å)", "Ru2": "8 V (4 at 2.58 and 4 at 2.62 Å), 1 Mn at 2.98 Å and 5 Ru (4 at 2.99 and 1 at 3.00 Å)"}, "lowest_mixture_of_other_formulas": [{"formula": "V2Ru", "space_group": "I4/mmm", "share_of_atoms": 0.48, "formation_energy_eV_per_atom": -0.374, "structure_is_from": "OQMD"}, {"formula": "V2MnRu3", "space_group": "P4/mmm", "share_of_atoms": 0.48, "formation_energy_eV_per_atom": -0.332, "structure_is_from": "OQMD"}, {"formula": "VMn", "space_group": "Pm-3m", "share_of_atoms": 0.04, "formation_energy_eV_per_atom": -0.224, "structure_is_from": "the Materials Project"}], "energy_above_that_mixture_meV_per_atom": 55}, "structure": {"cell": {"a": 2.99, "c": 14.945}, "sites": [["V", "1a", 0, 0, 0], ["V", "2g", 0, 0, 0.2017], ["V", "2g", 0, 0, 0.4036], ["Mn", "1d", 0.5, 0.5, 0.5], ["Ru", "2h", 0.5, 0.5, 0.0998], ["Ru", "2h", 0.5, 0.5, 0.3003]], "relaxed_in": "r²SCAN", "before_relaxation": {"source": "a calculated one from the Alexandria database", "space_group": "P4/mmm", "cell": {"a": 2.964, "c": 15.133}, "sites": [["V", "1a", 0, 0, 0], ["V", "2g", 0, 0, 0.2042], ["V", "2g", 0, 0, 0.4097], ["Mn", "1d", 0.5, 0.5, 0.5], ["Ru", "2h", 0.5, 0.5, 0.1012], ["Ru", "2h", 0.5, 0.5, 0.306]]}}, "run_times": {"relaxation_and_ground_state": ["The learned potential PET-OMat, first guess at the structure, which DFT may not use (10 atoms): 10 s on 4 vCPUs (Intel Xeon).", "r²SCAN single point, 3 runs (10 atoms, spin-polarised): from 33 s (64 k-points) to 4.6 min (288 k-points, light settings) on 4 vCPUs (AMD EPYC), summing to 6.5 min.", "r²SCAN single point, 15 runs (20 atoms, 144 k-points, spin-polarised, light settings): 53 s to 9.3 min each on 16 vCPUs, summing to 66 min.", "r²SCAN relaxation, 2 runs (10 atoms, spin-polarised): 20 s (676 k-points, 4 steps) and 23 s (324 k-points, 7 steps) on 16 vCPUs (AMD EPYC).", "r²SCAN single point, 25 runs (10 atoms): from 9 s (288 k-points, light settings) to 45 s (288 k-points, spin-polarised, light settings) on 4 vCPUs (AMD EPYC), summing to 11 min.", "r²SCAN single point, 3 runs (20 atoms, spin-polarised): from 35 s (128 k-points, light settings) to 1.7 min (378 k-points) on 16 vCPUs (AMD EPYC), summing to 3.4 min.", "r²SCAN relaxation, 2 runs (20 atoms, 140 k-points, spin-polarised, 6 steps): 6.3 to 6.7 min each on 16 vCPUs (AMD EPYC).", "r²SCAN single point with band energies (10 atoms, 676 k-points, bands at 169 k-points, spin-polarised): 20 s on 16 vCPUs (AMD EPYC).", "Together these used 23 vCPU-hours."]}}